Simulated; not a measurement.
{"formula": "NaMn3(HPO4)2(PO4)", "space_group": "C2/c", "property": "band gap", "method": {"name": "HSE06, without phonons or spin–orbit coupling", "program": "dft"}, "notes": ["Excitations within a partly filled d shell can absorb light far below this gap.", "Coordinates of k are in the reciprocal axes of the conventional cell.", "The remaining notes are on the crystal's structure and ground state.", "r²SCAN+U can choose the wrong magnetic order, or give one to a crystal that really has none."], "caution": "The crystal's structure or ground state is in some doubt; see the notes after the results.", "values": {"band_gap_eV": 4.92, "gap_type": "indirect", "valence_top_at": "zone-boundary point k = (0, 0, 0.5)", "conduction_bottom_at": "Γ", "least_direct_gap_eV": 4.97, "least_direct_gap_at": "Γ", "sizes_of_the_largest_moments_within_atomic_spheres_μB": {"Mn": 4.32}}, "structure": {"cell": {"a": 12.191, "b": 12.395, "c": 6.662, "beta": 114.63}, "sites": [["Na", "4e", 0, 0.0498, 0.25], ["Mn", "4e", 0, 0.7189, 0.25], ["Mn", "8f", 0.2145, 0.1618, 0.6337], ["H", "8f", 0.1242, 0.4921, 0.812], ["P", "4e", 0, 0.3192, 0.25], ["P", "8f", 0.2121, 0.1093, 0.1099], ["O", "8f", 0.0374, 0.2466, 0.4581], ["O", "8f", 0.1048, 0.3924, 0.2621], ["O", "8f", 0.1492, 0.0012, 0.0918], ["O", "8f", 0.1502, 0.4119, 0.8475], ["O", "8f", 0.1539, 0.1726, 0.8933], ["O", "8f", 0.212, 0.1751, 0.3026]], "relaxed_in": "r²SCAN+U (U = 1.7 eV on Mn)", "starting_structure": "a calculated one from the Materials Project"}, "ground_state": {"method": "r²SCAN+U", "program": "dft", "energy_above_hull_meV_per_atom": 0, "band_gap_eV": 3.87, "magnetic_order": "antiferromagnetic", "kind_of_order_is_decided_in_this_method": false}, "notes_on_the_results": {"notes": ["The remaining notes are on the crystal's structure and ground state.", "The magnetic order is undecided, since the lowest states are too close to rank with confidence.", "The gap depends on the order: in r²SCAN+U and on the same k-points, another state, with a net moment of 5.0 μB per formula unit, has a gap that is 0.06 eV wider."], "on_the_method": {"known_error": "We have no test on such salts of divalent manganese, and in our tests on ten ionic halides without moments, to which it gave 4 to 6 eV, HSE06 was 1.1 to 2.6 eV narrower than the measured band gap."}}, "run_times": {"this_property": ["HSE06 single point with band energies (42 atoms, 12 k-points, bands at 3 k-points, spin-polarised): 93 s on 16 vCPUs (AMD EPYC)."]}}